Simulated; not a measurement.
{"formula": "CeRu4Sb12", "space_group": "Im-3", "property": "magnetic ground state among collinear orders", "method": {"name": "r²SCAN", "program": "dft", "known_error": "On compounds of Ce, Yb and the actinides in our tests, it told rightly whether a magnet has a net moment or is an antiferromagnet in 29 of 41, and gave moments to 30 of 43 that have no magnetic order."}, "notes": ["The moments are spins alone, and a site's is that within a sphere whose radius is about 0.4 of its atom's shortest bond.", "The values with spin–orbit coupling rest on a further run, with no atom moved and the spins started along c. All the others leave it out. A small change in Ce's spin doesn't show that the coupling matters little.", "r²SCAN leaves the 4f electron of trivalent Ce at the Fermi level, which can make an insulator a metal. A partly filled 4f shell has several states in r²SCAN, and a calculation can end in one that is up to 0.1 eV per atom above the lowest.", "r²SCAN can give a metal moments that are too large, or that the real one lacks, and can choose the wrong order.", "The moment on Ce is the spin alone, without the orbital moment, which opposes the spin and is usually larger."], "caution": "Some of these results are doubtful; see the notes after them.", "structure": {"cell": {"a": 9.327}, "sites": [["Ce", "2a", 0, 0, 0], ["Ru", "8c", 0.25, 0.25, 0.25], ["Sb", "24g", 0, 0.1579, 0.3409]], "relaxed_in": "r²SCAN", "starting_structure": "a calculated one from the Materials Project"}, "values": {"magnetic_order": "antiferromagnetic", "kind_of_order_is_decided_in_this_method": true, "net_moment_μB_per_formula_unit": 0.0, "site_moments_μB": {"Ce": [1.05, -1.05]}, "with_spin_orbit": {"sizes_of_spin_moments_μB": {"Ce": 1.02}}, "without_it_on_the_same_k_points": {"sizes_of_spin_moments_μB": {"Ce": 1.04}}, "list_of_orders": [{"order": "the ground state's order (spins opposed in all of the Ce–Ce pairs at 8.08 Å)", "energy_meV_per_magnetic_atom": -15.8}, {"order": "spins opposed in half of the Ce–Ce pairs at 8.08 Å", "energy_meV_per_magnetic_atom": -5.1}, {"order": "parallel spins", "energy_meV_per_magnetic_atom": 0}, {"order": "no moments", "energy_meV_per_magnetic_atom": 173}]}, "ground_state": {"method": "r²SCAN", "program": "dft", "energy_above_hull_meV_per_atom": 0}, "notes_on_the_results": {"notes": ["By their coarse meshes of k-points, the list's energies can be several meV off.", "Spins are opposed in all of the Ce–Ce pairs at 8.08 Å and in none at 9.33 Å. The spins form alternating (100) layers, 4.7 Å apart. With its spins parallel, the net moment is 0.58 μB per formula unit, which counts the spin outside the spheres too.", "This is the lowest state found from four collinear starts. The list's distances and energies, per Ce, are from rougher runs with fewer k-points, on the structure relaxed from parallel spins. With the full k-points, and relaxed only where that promised a gain, this state lies 11.5 meV per Ce below parallel spins. Relaxing this order promised next to no gain, so its structure is the one to which the parallel start relaxed."]}}